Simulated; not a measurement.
{"formula": "Mo2Ga2C", "space_group": "P6_3/mmc", "property": "vacancy", "of": {"defect": "Mo vacancy", "charge": 0}, "method": {"name": "r²SCAN supercell, relaxed in a fixed cell", "program": "dft", "known_error": "In 25 pure metals the vacancy's energy was 0.3 eV from the measured one on average and up to 1.1 eV off; no alloy or metallic compound was checked, and of magnetic compounds only two oxides, whose O vacancies were 0.3 and 0.9 eV too high."}, "notes": ["It is in a supercell of 90 atoms that repeats every 9.1 Å.", "In the compound the chemical potential of Mo is at most its element's, and wherever it is lower, the vacancy costs less by as much."], "values": {"formation_energy_with_its_atom_put_in_its_element_eV": 1.74, "the_same_with_no_atom_moved_eV": 2.1, "element_as": "bcc Mo (space group Im-3m)", "change_of_net_moment_muB": 0.0}, "structure": {"cell": {"a": 3.048, "c": 17.96}, "sites": [["Mo", "4f", "1/3", "2/3", 0.0652], ["Ga", "4f", "1/3", "2/3", 0.6817], ["C", "2a", 0, 0, 0]], "relaxed_in": "r²SCAN", "starting_structure": "a calculated one from the Materials Cloud three-dimensional crystals database, as copied in the data set Massive Atomic Diversity"}, "ground_state": {"method": "r²SCAN", "program": "dft", "energy_above_hull_meV_per_atom": 22, "magnetic_order": "none"}, "notes_on_the_results": {"notes": ["Relaxing moves the nearest atoms: 3 C by 0.04 Å inwards on average.", "A learned potential (PET-OMat) gave DFT its first guess, and found no other low minimum by pushing the atoms around this vacancy."]}, "run_times": {"this_property": ["The learned potential PET-OMat, relaxations of a supercell with a vacancy (89 atoms, 1 defect position): 51 s on 16 vCPUs (AMD EPYC).", "r²SCAN relaxation in a fixed cell, 2 runs (18 k-points): 74 s (90 atoms, 5 steps) and 1.8 min (89 atoms, 7 steps) on 16 vCPUs (AMD EPYC).", "r²SCAN single point, 4 runs (89 atoms): from 50 s (18 k-points) to 4.3 min (196 k-points) on 16 vCPUs, summing to 8.4 min.", "r²SCAN single point, 2 runs (10 atoms): 9 s (162 k-points) and 27 s (1,764 k-points) on 4 vCPUs (AMD EPYC).", "Together these used 3.3 vCPU-hours.", "Its runs, timed or not, include those on the perfect crystal, but not any shared ones behind its element's energy."]}}